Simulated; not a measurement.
{"formula": "CsNa2Cd2Cl7", "space_group": "I4/mmm", "property": "Bader charges", "method": {"name": "r²SCAN+rVV10, with Bader's analysis of the density", "program": "our DFT code", "known_error": "In our tests on over 100 crystals, our DFT code's and VASP's mean charges of an element differed by 0.01 e in the median, and by about 0.3 e at most, in perchlorates, where our DFT code's match a calculation with all the electrons."}, "notes": ["Sites are numbered by element in the order of the structure's list, and are given only where an element's atoms differ by 0.05 e or more.", "A Bader charge is not an oxidation state: in a salt it's usually smaller, and in an alloy it also counts how the atoms share the space.", "Our own script averages the atoms' charges, and gives any maximum of the density on a bond between two like atoms of a non-metal or metalloid to those atoms.", "The remaining notes are on the crystal's structure and ground state.", "The gap of a halide in r²SCAN+rVV10 is typically 25 to 35% too narrow, by our tests."], "structure": {"cell": {"a": 5.35, "c": 21.428}, "sites": [["Cs", "2a", 0, 0, 0], ["Na", "4d", 0, 0.5, 0.25], ["Cd", "4e", 0, 0, 0.3806], ["Cl", "2b", 0, 0, 0.5], ["Cl", "4e", 0, 0, 0.2603], ["Cl", "8g", 0, 0.5, 0.1195]], "relaxed_in": "r²SCAN+rVV10", "starting_structure": "a calculated one from the Alexandria database"}, "values": {"mean_charges_e": {"Cs": 0.89, "Na": 0.87, "Cd": 1.24, "Cl": -0.73}, "charges_of_unlike_sites_e": {"Cl1": -0.69, "Cl2": -0.76, "Cl3": -0.72}, "mean_basin_volumes_Å3": {"Cs": 37.8, "Na": 8.5, "Cd": 15.8, "Cl": 31.3}}, "ground_state": {"method": "r²SCAN+rVV10", "program": "our DFT code", "energy_above_hull_meV_per_atom": 18, "magnetic_order": "none"}, "run_times": {"this_property": ["Our DFT code, r²SCAN+rVV10 single point with Bader charges (12 atoms, 147 k-points): 22 s on 4 vCPUs (AMD EPYC)."]}}